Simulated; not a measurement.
{"formula": "AcCoOsO6", "space_group": "P312", "property": "magnetic ordering temperature, exchange couplings and magnons", "method": {"name": "r²SCAN linear response, with a classical Monte Carlo", "program": "The DFT code and UppASD 6.0.2", "known_error": "Our tests had too few crystals with such spins to give its error, but a weak ferromagnet's temperature can be over ten times too high."}, "notes": ["These values belong to the calculated collinear order, which may well not be the real one, and another order would have others.", "The spins are turned slightly, with all the electrons free to relax, and the energy is mapped on E = −Σ J e·e over pairs of unit vectors, so a positive J favours parallel spins.", "The response is on a k-mesh of 720 points, with 102 empty bands and a smearing of 0.1 eV.", "The response leaves out the U with which the crystal was relaxed.", "The model leaves out anisotropy, which can hold a collinear order against a small gain.", "The Curie–Weiss temperature is much rougher than an ordering temperature, and can have the wrong sign where couplings compete.", "A coupling's neighbours are the number of such pairs that an atom of its first site has, on average.", "The values leave out spin–orbit coupling.", "The remaining notes are on the crystal's structure and ground state.", "The magnetic orders were compared without spin–orbit coupling, which is strong on Os, and can change which is lowest.", "r²SCAN+U can choose the wrong magnetic order, or give one to a crystal that really has none."], "caution": "Some of these results are doubtful; see the notes after them.", "values": {"curie_temperature_K": null, "mean_field_temperature_K": null, "curie_weiss_temperature_K": 18, "model_keeps_the_order": false, "magnon_bandwidth_meV": null, "mean_spins_with_what_they_induce_μB": {"Os": 1.98}, "chief_couplings": [{"pair": "Os–Os", "distance_Å": 5.09, "neighbours": 2, "J_meV": -2.36}, {"pair": "Os–Os", "distance_Å": 5.09, "neighbours": 4, "J_meV": 0.73}, {"pair": "Os–Os", "distance_Å": 5.34, "neighbours": 2, "J_meV": -1.19}, {"pair": "Os–Os", "distance_Å": 7.38, "neighbours": 4, "J_meV": 1.65}, {"pair": "Os–Os", "distance_Å": 7.38, "neighbours": 8, "J_meV": 0.23}, {"pair": "Os–Os", "distance_Å": 10.3, "neighbours": 12, "J_meV": 0.05}]}, "structure": {"cell": {"a": 5.087, "c": 5.342}, "sites": [["Co", "1a", 0, 0, 0], ["Ac", "1d", "1/3", "2/3", 0.5], ["Os", "1e", "2/3", "1/3", 0], ["O", "6l", 0.3313, 0.0472, 0.8006]], "relaxed_in": "r²SCAN+U (U = 2.3 eV on Co)", "starting_structure": "a calculated one from the Alexandria database"}, "ground_state": {"method": "r²SCAN+U", "program": "dft", "energy_above_hull_meV_per_atom": 52, "magnetic_order": "ferromagnetic", "kind_of_order_is_decided_in_this_method": false}, "notes_on_the_results": {"notes": ["An oxide or a halide without a gap is often a false metal, whose couplings can be far from the real crystal's.", "In this calculation it is a metal. The moment on O (0.11 μB) counts as induced, and not as a spin.", "All of one atom's couplings add up to: Os +4.58 meV. The model fades them out between 7 and 14 Å, and each sum is of the faded ones, though the chief couplings are given whole. Pairs that the crystal's symmetry relates have different couplings in this order, which no Heisenberg model on a rigid lattice would give. One cause may be that the order strains the cell, so that the pairs' lengths differ from those listed by up to 0.12 Å. The couplings are therefore averaged, and then add up to: Os +4.58 meV.", "Cooled in UppASD, the model ends in a spiral with a period of about 6.7 Å, 2.2 meV per spin below this order. That gain is 49.2% of the cooled state's energy. In that state the Os–Os pairs at 5.34 Å that are parallel in this order have a mean cosine of −0.77, and the Os–Os pairs at 7.38 Å that are parallel in this order have a mean cosine of +0.38. That is for the averaged couplings. With those that were calculated, a small turn lowers this order's energy markedly, so a canted state or another order may lie lower.", "In a classical Monte Carlo (UppASD) the cooled state orders at 25 K, against 34 K in mean field. Since that state isn't the collinear order that was calculated, neither of its temperatures is given as a value. Couplings from small turns may not hold so far from the calculated order, so they suggest only that turning some spins would lower it.", "The remaining notes are on the crystal's structure and ground state.", "The magnetic order is undecided, since a further order might lie lower by a rougher run, and the search that included it couldn't be completed.", "A distortion to a lower symmetry strains the crystal by up to 1.7% and shifts atoms by up to 0.04 Å, which is averaged out in the structure that is given.", "The crystal comes out as a metal with its U, which suits insulators: a U favours moments, and an order of charges or orbitals that would open a gap can be missed."]}, "run_times": {"this_property": ["r²SCAN single point (9 atoms, 135 k-points, spin-polarised, light settings): 73 s on 4 vCPUs (Intel Xeon).", "r²SCAN single point with exchange couplings (9 atoms, 720 k-points, spin-polarised): 25 min on 16 vCPUs (Intel Xeon).", "UppASD, classical Heisenberg Monte Carlo temperature scan with the model's ground state (1 spin and 47 couplings per cell, supercells of some thousands of spins): 23 s on 16 vCPUs (Intel Xeon).", "Together these used 7.0 vCPU-hours."]}}